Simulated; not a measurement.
{"series": "The superlattice intrinsic stacking fault on (1 1 1), with a shift of 1/6[1 1 -2] in L1₀ TiAl, by normal strain", "what_changes": "the normal strain", "about": "These values are gathered from the members' own records, and the series may have further members that aren't given here. A pair of members is compared in the methods that have both. The methods disagree on it if two put it in opposite orders, each by more than any stated margin, and it's otherwise too close to tell if one is within that margin. Signs are counted likewise. A percentage is null where the mean size is within the margin. Agreement between methods doesn't show that they're right.", "quantities": [{"quantity": "the fault's energy, in mJ/m²", "methods_and_checks": [{"for": ["−3% of normal strain", "+3% of normal strain"], "about": "r²SCAN relaxed a member in our DFT code, with plane waves and PAW, and any other functional is a single point on that structure, scaled to its own volume but for HSE06 and TASK. The strain lies along the normal, with the plane's lattice held, and the crystal free to shear. Every functional's energy is at r²SCAN's constant normal stress, and counts the work done against that, which is most of the strain's effect, so their agreement on it says little. This method missed its check against measurements. On 15 faults in eight ordered metals the median error was 41% (57 mJ/m²), 13 were too high, seven of them twofold or more, and only 52 of 75 pairs were in the right order. The effect of strain or of carriers hasn't been checked against measurements."}, {"for": ["none"], "about": "r²SCAN relaxed a member in our DFT code, with plane waves and PAW, and any other functional is a single point on that structure, scaled to its own volume but for HSE06 and TASK. This method missed its check against measurements. On 15 faults in eight ordered metals the median error was 41% (57 mJ/m²), 13 were too high, seven of them twofold or more, and only 52 of 75 pairs were in the right order."}], "members": [{"member": "−3% of normal strain", "note": "For 1 of the structures r²SCAN's search found a state with moments on most atoms of an element, of up to 0.6 μB, and up to 1.7 meV an atom lower. The host isn't a magnet, so that was taken as the functional's error, and the state without spin is given.", "r2SCAN": 168.0, "PBEsol": 133.0, "RPBE": 143.0, "LDA": 132.0}, {"member": "none", "note": "For 1 of the structures r²SCAN's search found a state with moments on most atoms of an element, of up to 0.6 μB, and up to 1.8 meV an atom lower. The host isn't a magnet, so that was taken as the functional's error, and the state without spin is given.", "r2SCAN": 197.0, "PBEsol": 164.0, "RPBE": 171.0, "LDA": 165.0, "r2SCAN in VASP": 197.0}, {"member": "+3% of normal strain", "note": "For 2 of the structures r²SCAN's search found a state with moments on most atoms of an element, of up to 0.7 μB, and up to 1.8 meV an atom lower. The host isn't a magnet, so that was taken as the functional's error, and the state without spin is given.", "r2SCAN": 207.0, "PBEsol": 175.0, "RPBE": 178.0, "LDA": 179.0}], "agreement": {"margin": 2.0, "all methods": {"on_each_member's_sign": {"agree": 3, "disagree": 0}, "on_each_pair's_order": {"agree": 3, "disagree": 0}}, "PBEsol against r2SCAN": {"on_each_member's_sign": {"agree": 3, "disagree": 0}, "on_each_pair's_order": {"agree": 3, "disagree": 0}, "mean_difference": -33.3, "mean_absolute_difference_as_percent_of_the_mean_size": 17.5, "mean_absolute_difference_in_changes_between_members_as_percent_of_their_mean_size": 7.7}, "RPBE against r2SCAN": {"on_each_member's_sign": {"agree": 3, "disagree": 0}, "on_each_pair's_order": {"agree": 3, "disagree": 0}, "mean_difference": -26.7, "mean_absolute_difference_as_percent_of_the_mean_size": 14.0, "mean_absolute_difference_in_changes_between_members_as_percent_of_their_mean_size": 10.3}, "LDA against r2SCAN": {"on_each_member's_sign": {"agree": 3, "disagree": 0}, "on_each_pair's_order": {"agree": 3, "disagree": 0}, "mean_difference": -32.0, "mean_absolute_difference_as_percent_of_the_mean_size": 16.8, "mean_absolute_difference_in_changes_between_members_as_percent_of_their_mean_size": 20.5}}}]}